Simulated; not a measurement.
{"formula": "C24H20BCs", "space_group": "I-42m", "property": "dielectric response", "method": {"name": "r²SCAN perturbation theory for the field, and r²SCAN+rVV10 finite displacements for the vibrations, at 0 K", "program": "dft", "known_error": "In our tests against measurements, in r²SCAN, electronic permittivities of main-group and closed-shell compounds were typically 4% too high (65 crystals), and static ones under 20 were 4% off (85, mostly measured at room temperature)."}, "notes": ["Harmonic stretches of bonds to H lie several per cent above the real ones.", "The indices and the reflectance, at normal incidence, hold well below the gap and above the vibrations, and the polarisability is by Clausius and Mossotti's relation. A single permittivity is a mean over directions, and the single index and the reflectance follow from the mean electronic permittivity. The principal indices are listed lowest first, and the birefringence is their spread.", "Tensors have x along a and y in the plane of a and b, and a Born tensor is that of the atom at its site's listed position, with a row for each direction of the field. An element's sites are numbered in the structure's order.", "The listed frequencies are harmonic, at Γ and transverse, with each degenerate set given once. Stability away from Γ wasn't calculated.", "The static permittivity is for a cell that keeps its shape, so it leaves out any part from a piezoelectric strain.", "The remaining notes are on the crystal's structure and ground state.", "The gap in r²SCAN+rVV10 is typically 20 to 30% too narrow, by our tests."], "values": {"static_permittivity": 2.91, "electronic_permittivity": 2.69, "ionic_permittivity": 0.22, "refractive_index": 1.64, "principal_refractive_indices": [1.628, 1.645, 1.645], "birefringence": 0.018, "reflectance_below_the_gap": 0.059, "electronic_polarisability_Å3_per_formula_unit": 43.4, "static_permittivity_tensor": [[2.9, 0, 0], [0, 2.9, 0], [0, 0, 2.94]], "electronic_permittivity_tensor": [[2.71, 0, 0], [0, 2.71, 0], [0, 0, 2.65]], "born_charges_e": [{"site": "Cs", "mean": 1.05, "tensor": [[0.84, 0, 0], [0, 0.84, 0], [0, 0, 1.46]]}, {"site": "B", "mean": 0.7, "tensor": [[0.45, 0, 0], [0, 0.45, 0], [0, 0, 1.2]]}, {"site": "C1", "mean": -0.2, "tensor": [[-0.15, 0.21, -0.24], [0.21, -0.15, -0.24], [-0.23, -0.23, -0.3]]}, {"site": "C2", "mean": -0.17, "tensor": [[-0.18, -0.05, -0.11], [-0.05, -0.18, -0.11], [-0.04, -0.04, -0.16]]}, {"site": "C3", "mean": -0.13, "tensor": [[0.05, -0.29, -0.06], [-0.18, -0.17, 0.05], [-0.09, 0.05, -0.26]]}, {"site": "C4", "mean": -0.05, "tensor": [[-0.04, -0.09, -0.07], [-0.08, -0.01, -0.12], [-0.07, -0.12, -0.11]]}, {"site": "H1", "mean": 0.09, "tensor": [[0.07, 0.04, -0.07], [0.04, 0.07, -0.07], [-0.03, -0.03, 0.11]]}, {"site": "H2", "mean": 0.06, "tensor": [[-0.01, -0.04, 0.08], [-0.03, 0.06, 0.03], [0.1, 0.05, 0.14]]}, {"site": "H3", "mean": 0.04, "tensor": [[0.14, 0.09, 0.01], [0.13, -0.08, 0.15], [0, 0.14, 0.07]]}], "infrared_active_frequencies_cm-1": [59, 88, 102, 105, 125, 143, 223, 250, 272, 410, 473, 498, 610, 628, 638, 729, 734, 756, 763, 862, 871, 880, 938, 944, 994, 1012, 1013, 1014, 1015, 1046, 1046, 1092, 1135, 1166, 1174, 1198, 1201, 1316, 1355, 1452, 1500, 1504, 1588, 1604, 1607, 3126, 3127, 3132, 3158, 3158, 3161, 3163, 3163], "permittivity_that_each_adds": [0.02, 0.02, 0.03, 0.04, 0.01, 0.01, 0.01, 0.01, 0.0, 0.0, 0.0, 0.0, 0.01, 0.0, 0.0, 0.01, 0.02, 0.02, 0.0, 0.0, 0.0, 0.0, 0.0, 0.0, 0.0, 0.0, 0.0, 0.0, 0.0, 0.0, 0.0, 0.0, 0.0, 0.0, 0.0, 0.0, 0.0, 0.0, 0.0, 0.0, 0.0, 0.0, 0.0, 0.0, 0.0, 0.0, 0.0, 0.0, 0.0, 0.0, 0.0, 0.0, 0.0], "other_optical_frequencies_cm-1": [70, 78, 96, 113, 148, 225, 244, 284, 315, 395, 416, 550, 631, 635, 681, 738, 795, 872, 882, 954, 987, 999, 1010, 1020, 1048, 1080, 1096, 1126, 1174, 1175, 1198, 1298, 1317, 1348, 1350, 1449, 1458, 1505, 1582, 1590, 1609, 3128, 3130, 3132, 3158, 3159, 3162, 3165], "highest_polar_longitudinal_frequency_cm-1": 3163}, "structure": {"cell": {"a": 11.036, "c": 8.295}, "sites": [["Cs", "2a", 0, 0, 0], ["B", "2b", 0, 0, 0.5], ["C", "8i", 0.0829, 0.0829, 0.3785], ["C", "8i", 0.2116, 0.2116, 0.1347], ["C", "16j", 0.0408, 0.1933, 0.3154], ["C", "16j", 0.1032, 0.2568, 0.1963], ["H", "8i", 0.2408, 0.2408, 0.5393], ["H", "16j", 0.0447, 0.2295, 0.6418], ["H", "16j", 0.0662, 0.341, 0.1496]], "relaxed_in": "r²SCAN+rVV10", "starting_structure": "a measured one from the Crystallography Open Database"}, "ground_state": {"method": "r²SCAN+rVV10", "program": "dft", "energy_above_hull_meV_per_atom": 133, "magnetic_order": "none"}, "notes_on_the_results": {"notes": ["Of the 0.22 that the ions add to the mean permittivity, 0.04 comes from the vibration at 105 cm⁻¹ (kinetic energy 66% Cs and 30% C), 0.03 from that at 102 cm⁻¹ (73% C, 16% Cs and 11% H) and 0.02 from that at 88 cm⁻¹ (81% C and 14% H). The polar vibrations' mean frequency, weighted by what each adds and taken over inverse squares, is 115 cm⁻¹.", "The lowest optical vibration's kinetic energy is 52% C and 43% Cs, and the highest one's 92% H.", "The remaining notes are on the crystal's structure and ground state.", "Its volume ends 6% smaller than in the measured structure from which it began. The calculation leaves out thermal and zero-point expansion."]}, "run_times": {"this_property": ["r²SCAN+rVV10 finite-difference Γ-point phonons with their ground state (46 atoms, 3×3×3 k-mesh): 3.7 min on 16 vCPUs (Intel Xeon).", "r²SCAN DFPT permittivity and Born charges with their ground state (46 atoms, 3×3×3 k-mesh, further k-points of its own for the field's response): 17 s on 16 vCPUs (AMD EPYC).", "Together these used 64 vCPU-minutes."]}}